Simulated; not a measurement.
{"title": "Cl₂ breaking the Ge–Ge back bond of (*Ge)₂GeCl₂, on Si₀.₅Ge₀.₅(100)-(2×1), with one Cl on each dimer atom (after 1 Cl₂), at site 3", "sort": "cleavage of a back bond", "process": "chemical etching, by neutral molecules or atoms in a vacuum, with no ions, light or solvent", "equation": "(*Ge)₂GeCl₂ + Cl₂(g) → (*Ge)GeCl₃ + *GeCl", "notation": "A star marks an atom that is bound to the rest of the solid, a dot a dangling bond, and (g) one molecule or atom in the gas.", "surface": "Si₀.₅Ge₀.₅(100)-(2×1), with one Cl on each dimer atom. The surface had already been through (*Ge)₂(*SiCl)GeCl + Cl₂(g) → (*Ge)₂GeCl₂ + *SiCl₂. Each earlier step gave the lowest such product that a search found, whatever its barrier.", "molecules": ["Cl₂, chlorine"], "series": [{"series": "A molecule breaks one of a surface atom's bonds (the proton's relay: none; the surface: Si₀.₅Ge₀.₅(100)-(2×1), with one Cl on each dimer atom; the site: 3; the bond: to *Ge (a back bond); the atom's end groups: Cl₂; the atom's bonds to the solid: 2; the earlier steps: 1 × Cl₂)", "what_changes": "the etchant", "here": "Cl₂"}, {"series": "A molecule breaks one of a surface atom's bonds (the etchant: Cl₂; the proton's relay: none; the atom's end groups: Cl₂; the atom's bonds to the solid: 2; the earlier steps: 1 × Cl₂; the kind of bond: one to the solid)", "what_changes": "the surface and its site, and where an atom has unlike bonds the one that breaks", "here": "Si₀.₅Ge₀.₅(100)-(2×1), with one Cl on each dimer atom; site 3; (*Ge)₂GeCl₂; bond to *Ge (a back bond)"}, {"series": "A molecule breaks one of a surface atom's bonds (the etchant: Cl₂; the proton's relay: none; the surface: Si₀.₅Ge₀.₅(100)-(2×1), with one Cl on each dimer atom; the site: 3; the atom's end groups at first: Cl; the kind of bond: one to the solid; the earlier steps' gas: Cl₂)", "what_changes": "the number of earlier steps on that atom, and where an atom has unlike bonds the one that breaks", "here": "1, (*Ge)₂GeCl₂, bond to *Ge (a back bond)"}, {"series": "A molecule breaks one of a surface atom's bonds (the etchant: X₂; the proton's relay: none; the surface: Si₀.₅Ge₀.₅(100)-(2×1), with one X on each dimer atom; the site: atom 52, (*Ge)₂GeX₂; the bond: to *Ge (a back bond); the atom's end groups: X₂; the atom's bonds to the solid: 2; the earlier steps: 1 × X₂)", "what_changes": "the halogen X", "here": "Cl"}], "method": {"slab": "The slab was cut from the bulk crystal, with 7 atomic layers and an H-capped back. The lowest 2 layers and their H are held. For this record DFT relaxed all but the 32 held atoms of the slab's 82 (Ge₂₈Si₂₈H₁₆Cl₁₀), in a periodic cell of 11.07 by 11.07 Å at 90° (1.22 nm²) that is 27.5 Å high.", "dft": "Plane-wave PAW DFT, with a cutoff of 510 eV (around which the plane waves fade out), a 2×2 mesh of k-points shifted from Γ by 0.5 and 0.5 of a step, Gaussian smearing of 0.01 eV and a dipole correction. Each gas is one molecule in a box, at the same cutoff. Structures were converged on r²SCAN+rVV10's own forces, to 0.03 eV/Å unless a doubt says otherwise, by our optimiser, in which a learned potential only chooses the next point. Each energy is then a single point with a search for lower electronic states, magnetic ones included. The values in HSE06-D3(BJ), rev-vdW-DF2, RPBE and ωB97M-V are such single points on r²SCAN+rVV10's structures, and not those methods' own minima or saddles. RPBE has no dispersion term, so can put a state that dispersion binds, as it does a large adsorbed molecule, far too high.", "search": "Paths were searched with the potential PET-MAD (PET-MAD-S 1.6, learned from r²SCAN without spin), with D3(BJ) added. From 2 choices of reacting atoms it relaxed 112 poses with the bonds half made, tried to climb from 16 of them to saddles, and drove the bonds from 26 other starts, and found 5 paths, repeats included. One of the lowest paths was then tried in DFT. Each saddle has a negative curvature in DFT, and was followed down on both sides. A lower path, or another reaction altogether, may exist. Any barrier between the gas and the path's start wasn't searched for in DFT. Beside those counts, a second search from 32 new starts, with another learned potential, offered DFT no further path. Paths that begin after some other reaction were refused. That was so for 4 of the first search's tries, so another reaction may come first. The lowest product was also sought by a second search, from new starts.", "clusters": "A value “on a cluster” is the slab's in ωB97M-V, plus the named method's less ωB97M-V's on H12Cl4Ge3Si3, which is cut from each structure around the reacting atoms, with H on its 12 cut bonds. A gas is its own cluster. Those runs are the DFT code's, all-electron and scalar-relativistic, with the functionals in x2c-TZVPPall with added diffuse functions, and with no counterpoise correction. CCSD(T) is on restricted Hartree–Fock orbitals, with a frozen core and frozen natural orbitals, in x2c-TZVPPall, and MP2 adds the step to x2c-QZVPPall with diffuse functions, without extrapolating. Whatever the cluster leaves out, such as most of a molecule's binding by dispersion, stays the hybrid's. As a test of the cut, the change from r²SCAN+rVV10 to ωB97M-V in the barrier differs by 0.09 eV between cluster and slab, or 19% of that value.", "zero_point_terms": "They are harmonic, from the vibrations of 10 atoms at and around the reacting bonds, with all the others held.", "warnings": "The optimiser's points go through the program's interface for dynamics, which can warn of a trajectory's energy whenever the search jumps to an unrelated structure. A real change of electronic state at a given structure shows against its single point, and is then listed as a doubt."}, "known_errors": ["Where 17 saddles from the same search were set against experiments, mostly for small molecules on silicon and metals, r²SCAN+rVV10's energy from the gas was off by 0.38 eV on average (70% of their mean size), and too low in 16. Against seven measured activation energies of eliminations from silanes, halodisilanes and germanes in the gas, r²SCAN+rVV10 with zero-point terms was off by 0.18 eV on average (8%), and missed our mark on the changes between like reactions (0.28 eV off, or about 100% of their mean size). On those molecules ωB97M-V (7%) and CCSD(T) (5%) met our marks. The highest step of one atom's removal didn't predict the measured activation energies of eight whole etches of Si and SiO₂, and missed our mark. Three of those, all by halogens or their atoms, had a stage for which no path to a stable product was found, and the other five were off by 0.8 eV on average (about 80%).", "In a random 44 steps with a whole barrier, a harder search from another seed moved that by a mean 0.04 eV (3%), and lowered no highest saddle by over 0.05 eV, but in two it found only a barrier 0.3 or 0.5 eV (5 or 48%) higher. Of eight with a partial or stray path, it lowered one by 1.05 eV (75% of those barriers' mean). Of 11 with no barrier, it gave a saddle in one. ", "Energies are electronic ones, extrapolated to no smearing, with no zero-point, thermal or entropy terms and no spin–orbit coupling. They hold for this slab and coverage, and the slab's size wasn't varied for this case.", "A surface that earlier steps prepared may not be in its lowest form. "], "doubts": ["In this step both of the molecule's halves form new bonds. A step in which one atom is taken and the rest escapes as a radical wasn't searched, and may be easier.", "The alloy is one random arrangement, with each layer half Ge and every dimer Si–Ge, whereas Ge gathers at a real face.", "Some of these results are doubtful; see the notes after them."], "reacting_bonds": {"mechanism_searched": "The reacting Ge atom gains Cl, and the Ge atom from which it parts gains Cl.", "site_and_mechanism": "directly", "bonds_to_form": ["Ge52–Cl83", "Ge45–Cl84"], "bonds_to_break": ["Cl83–Cl84", "Ge52–Ge45"]}, "outcome": "One saddle was found on the path.", "values": [{"quantity": "barrier", "definition": "The energy of the saddle less that of the path's start.", "eV": {"r²SCAN+rVV10": 0.45, "CCSD(T) on a cluster": 0.48, "HSE06-D3(BJ)": 0.52, "rev-vdW-DF2": 0.43, "RPBE": 1.0, "ωB97M-V": 0.48}, "agreement": "The slab's 4 methods with dispersion span 0.09 eV, or 20% of r²SCAN+rVV10's value.", "zero_point_term_to_add_eV": {"r²SCAN+rVV10": 0.0}}, {"quantity": "saddle's energy from the gas", "definition": "The energy of the saddle less that of the reactants apart. It's negative where the saddle lies below the gas's level.", "eV": {"r²SCAN+rVV10": 0.29, "CCSD(T) on a cluster": 0.3, "HSE06-D3(BJ)": 0.32, "rev-vdW-DF2": 0.29, "RPBE": 1.11, "ωB97M-V": 0.29}, "agreement": "The slab's 4 methods with dispersion agree on the sign, and span 0.03 eV, or 10% of r²SCAN+rVV10's value. RPBE, without dispersion, has the same sign as r²SCAN+rVV10.", "zero_point_term_to_add_eV": {"r²SCAN+rVV10": 0.01}}, {"quantity": "reverse barrier", "definition": "The energy of the saddle less that of the path's end.", "eV": {"r²SCAN+rVV10": 2.69, "CCSD(T) on a cluster": 2.59, "HSE06-D3(BJ)": 2.6, "rev-vdW-DF2": 2.47, "RPBE": 2.39, "ωB97M-V": 2.72}, "agreement": "The slab's 4 methods with dispersion span 0.25 eV, or 9% of r²SCAN+rVV10's value.", "zero_point_term_to_add_eV": {"r²SCAN+rVV10": -0.03}}, {"quantity": "largest rise", "definition": "Each method's own largest rise from one state to a later one, between the reactants and the products, among the states that it calculated. In r²SCAN+rVV10 it's from the path's start to the saddle.", "eV": {"r²SCAN+rVV10": 0.45, "CCSD(T) on a cluster": 0.48, "HSE06-D3(BJ)": 0.52, "rev-vdW-DF2": 0.43, "RPBE": 1.11, "ωB97M-V": 0.48}, "agreement": "The slab's 4 methods with dispersion span 0.09 eV, or 20% of r²SCAN+rVV10's value.", "zero_point_term_to_add_eV": {"r²SCAN+rVV10": 0.0}}, {"quantity": "adsorption energy", "definition": "The energy of the path's start less that of the reactants apart. It's negative where the gas binds, before it reacts. Only places near the reacting sites were searched.", "eV": {"r²SCAN+rVV10": -0.16, "CCSD(T) on a cluster": -0.18, "HSE06-D3(BJ)": -0.2, "rev-vdW-DF2": -0.14, "RPBE": 0.12, "ωB97M-V": -0.19}, "agreement": "The slab's 4 methods with dispersion agree on the sign, and span 0.06 eV, or 38% of r²SCAN+rVV10's value. RPBE, without dispersion, has the opposite sign to r²SCAN+rVV10.", "zero_point_term_to_add_eV": {"r²SCAN+rVV10": 0.01}}, {"quantity": "reaction energy", "definition": "The energy of the path's end less that of the reactants apart. It's negative where the step releases energy. The product is the minimum in which this path ends, and may not be the lowest.", "eV": {"r²SCAN+rVV10": -2.4, "CCSD(T) on a cluster": -2.29, "HSE06-D3(BJ)": -2.28, "rev-vdW-DF2": -2.18, "RPBE": -1.27, "ωB97M-V": -2.43}, "agreement": "The slab's 4 methods with dispersion agree on the sign, and span 0.25 eV, or 10% of r²SCAN+rVV10's value. RPBE, without dispersion, has the same sign as r²SCAN+rVV10.", "zero_point_term_to_add_eV": {"r²SCAN+rVV10": 0.04}}], "rate_constants": {"about": "log₁₀ of rates in s⁻¹ over one saddle at one site, by harmonic transition-state theory. Each takes its method's energies, and r²SCAN+rVV10's quantum vibrations of the atoms that the zero-point terms cover, with those under 50 cm⁻¹ raised to that. The spread is that of the methods with dispersion. It isn't the whole error, since tunnelling, other paths, anharmonic motion and the other atoms' entropy are left out. None is given where a barrier is too low for the theory, or from a molecule that the method binds by under 3kT. They haven't been checked against measurements, and aren't rates of growth or etching.", "tables": [{"of": "From the gas over the saddle. It's for a free site and an ideal gas at 1 Torr, and holds while adsorbed molecules mostly desorb again. None is given where they would mostly fill the site.", "rates": [{"celsius": 25, "log10_per_second": {"r²SCAN+rVV10": -3.2, "CCSD(T) on a cluster": -3.5, "HSE06-D3(BJ)": -3.8, "rev-vdW-DF2": -3.3, "RPBE": -17.2, "ωB97M-V": -3.3}, "spread_in_decades": 0.6}, {"celsius": 250, "log10_per_second": {"r²SCAN+rVV10": -0.8, "CCSD(T) on a cluster": -0.9, "HSE06-D3(BJ)": -1.1, "rev-vdW-DF2": -0.8, "RPBE": -8.8, "ωB97M-V": -0.9}, "spread_in_decades": 0.3}, {"celsius": 600, "log10_per_second": {"r²SCAN+rVV10": 0.6, "CCSD(T) on a cluster": 0.6, "HSE06-D3(BJ)": 0.4, "rev-vdW-DF2": 0.6, "RPBE": -4.1, "ωB97M-V": 0.6}, "spread_in_decades": 0.2}]}, {"of": "From the path's start over the saddle. The molecule can desorb instead, so this doesn't rank gases by how readily they react.", "rates": [{"celsius": 25, "log10_per_second": {"r²SCAN+rVV10": 3.9, "CCSD(T) on a cluster": 3.4, "HSE06-D3(BJ)": 2.8, "rev-vdW-DF2": 4.2, "RPBE": null, "ωB97M-V": 3.4}, "spread_in_decades": 1.4}, {"celsius": 250, "log10_per_second": {"r²SCAN+rVV10": 7.2, "CCSD(T) on a cluster": 6.9, "HSE06-D3(BJ)": 6.5, "rev-vdW-DF2": null, "RPBE": null, "ωB97M-V": 6.9}}]}, {"of": "Backwards from the path's end over the saddle.", "rates": [{"celsius": 25, "log10_per_second": {"r²SCAN+rVV10": -32.0, "CCSD(T) on a cluster": -30.4, "HSE06-D3(BJ)": -30.5, "rev-vdW-DF2": -28.3, "RPBE": -26.9, "ωB97M-V": -32.6}, "spread_in_decades": 4.3}, {"celsius": 250, "log10_per_second": {"r²SCAN+rVV10": -12.5, "CCSD(T) on a cluster": -11.6, "HSE06-D3(BJ)": -11.7, "rev-vdW-DF2": -10.4, "RPBE": -9.6, "ωB97M-V": -12.8}, "spread_in_decades": 2.4}, {"celsius": 600, "log10_per_second": {"r²SCAN+rVV10": -2.1, "CCSD(T) on a cluster": -1.6, "HSE06-D3(BJ)": -1.6, "rev-vdW-DF2": -0.9, "RPBE": -0.4, "ωB97M-V": -2.3}, "spread_in_decades": 1.4}]}]}, "notes": ["A separate search over sites and conformers found no product of this equation alone that lies more than 0.05 eV below this path's."], "states": {"about": "All of these are r²SCAN+rVV10's, unless a key names another method. An atom's number is its place in the cell, and a bonded neighbour is any atom within about 1.3 times the sum of the covalent radii, which at a saddle can be a mere contact. Energies count from the surface before the step, with any arriving gas far away. An imaginary wavenumber is from DFT's curvature along a direction that the optimiser's model gave, so its size is a lower limit. Bader's charges are left out where their basins were doubtful, and on a slab with covalent bonds between like atoms, where their signs can mislead. Löwdin's are on another scale, and are too positive by the electrons that their orbitals miss, as their mean shows. A slab's gap and edges are those of the whole thin slab at its k-points, surface states and underside included, so they aren't the material's own. Those points omit Γ, so they can overstate even the slab's gap, and serve only to compare states. Where a molecule has no bound empty level, its LUMO is a state of its box. The dipole is the whole cell's, and is positive where its positive end is on top.", "in_order": [{"state": "the surface before the step", "is": "a minimum", "lengths_Å": {"Ge52–Ge45": 2.53}, "bonded_neighbours_Å": {"Ge45": "Si37 2.40, Si53 2.41, Si40 2.49, Ge52 2.53", "Ge52": "Cl76 2.14, Cl81 2.25, Ge44 2.43, Ge45 2.53"}, "loewdin_charges_e": {"Ge45": -0.08, "Ge52": 0.54, "mean of all atoms": 0.04}, "gap_eV": {"r²SCAN+rVV10": 1.49, "HSE06-D3(BJ)": 1.92}, "band_edges_from_the_vacuum_eV": {"r²SCAN+rVV10": {"highest_filled": -6.3, "lowest_empty": -4.8}, "HSE06-D3(BJ)": {"highest_filled": -6.58, "lowest_empty": -4.67}}, "dipole_e_Å": -0.9}, {"state": "the arriving gas", "is": "a molecule of Cl₂", "lengths_Å": {"Cl83–Cl84": 1.99}, "bonded_neighbours_Å": {"Cl83": "Cl84 1.99", "Cl84": "Cl83 1.99"}, "loewdin_charges_e": {"Cl83": 0.05, "Cl84": 0.05, "mean of all atoms": 0.05}, "homo_lumo_gap_eV": {"r²SCAN+rVV10": 3.47, "HSE06-D3(BJ)": 4.75}}, {"state": "the path's start", "is": "a minimum", "energy_eV": -0.16, "lengths_Å": {"Ge52–Cl83": 4.85, "Ge45–Cl84": 5.89, "Cl83–Cl84": 1.99, "Ge52–Ge45": 2.52}, "bonded_neighbours_Å": {"Ge45": "Si37 2.39, Si53 2.41, Si40 2.49, Ge52 2.52", "Ge52": "Cl76 2.14, Cl81 2.24, Ge44 2.42, Ge45 2.52", "Cl83": "Cl84 1.99", "Cl84": "Cl83 1.99"}, "loewdin_charges_e": {"Ge45": -0.08, "Ge52": 0.53, "Cl83": 0.05, "Cl84": 0.05, "mean of all atoms": 0.04}, "gap_eV": {"r²SCAN+rVV10": 1.5, "HSE06-D3(BJ)": 1.93}, "dipole_e_Å": -0.9}, {"state": "the saddle", "is": "a saddle", "energy_eV": 0.29, "lengths_Å": {"Ge52–Cl83": 4.77, "Ge45–Cl84": 3.4, "Cl83–Cl84": 2.01, "Ge52–Ge45": 2.66}, "angles_deg": {"Cl84–Cl83–Ge52": 24, "Ge45–Ge52–Cl83": 88, "Cl83–Cl84–Ge45": 171, "Ge52–Ge45–Cl84": 59}, "imaginary_wavenumber_per_cm": 25, "bonded_neighbours_Å": {"Ge45": "Si53 2.45, Si37 2.50, Si40 2.50, Ge52 2.66", "Ge52": "Cl76 2.18, Cl81 2.21, Ge44 2.39, Ge45 2.66", "Cl83": "Cl84 2.01", "Cl84": "Cl83 2.01"}, "loewdin_charges_e": {"Ge45": -0.06, "Ge52": 0.5, "Cl83": 0.04, "Cl84": 0.06, "mean of all atoms": 0.04}, "gap_eV": {"r²SCAN+rVV10": 1.33, "HSE06-D3(BJ)": 1.8}, "dipole_e_Å": -0.82}, {"state": "the path's end", "is": "a minimum", "energy_eV": -2.4, "lengths_Å": {"Ge52–Cl83": 2.17, "Ge45–Cl84": 2.24, "Cl83–Cl84": 3.2, "Ge52–Ge45": 4.59}, "bonded_neighbours_Å": {"Ge45": "Cl84 2.24, Si53 2.38, Si40 2.38, Si37 2.43", "Ge52": "Cl83 2.17, Cl76 2.17, Cl81 2.19, Ge44 2.57", "Cl83": "Ge52 2.17", "Cl84": "Ge45 2.24"}, "loewdin_charges_e": {"Ge45": 0.18, "Ge52": 0.71, "Cl83": -0.21, "Cl84": -0.21, "mean of all atoms": 0.04}, "gap_eV": {"r²SCAN+rVV10": 1.59, "HSE06-D3(BJ)": 2.04}, "dipole_e_Å": -1.06}]}, "structures": {"about": "Positions in Å of the reacting groups and the atoms that hold them, with the vacuum along +z. The minima and saddles are r²SCAN+rVV10's. The slab is periodic in its plane, so two bonded atoms may be printed a cell apart.", "the path's start": "Si37 8.21 5.58 12.39; Si40 11.05 2.81 12.63; Ge44 6.86 1.16 13.87; Ge45 9.51 4.27 13.92; Ge52 8.09 2.70 15.28; Si53 10.45 6.09 15.18; Cl76 9.65 2.31 16.69; Cl81 6.36 2.71 16.71; Cl83 7.98 2.14 20.10; Cl84 8.62 3.99 19.74", "the saddle": "Si37 8.25 5.48 12.54; Si40 11.08 2.79 12.64; Ge44 6.70 1.24 13.69; Ge45 9.61 4.15 14.15; Ge52 7.97 2.42 15.33; Si53 10.52 6.15 15.22; Cl76 8.70 0.53 16.14; Cl81 6.44 2.64 16.91; Cl83 10.65 2.76 19.26; Cl84 10.07 3.21 17.39", "the path's end": "Si37 8.20 5.47 12.41; Si40 11.22 2.79 12.35; Ge44 6.73 1.33 14.27; Ge45 9.91 4.29 13.67; Ge52 7.44 1.87 16.68; Si53 10.60 6.06 15.10; Cl76 7.90 -0.23 16.99; Cl81 5.55 2.41 17.65; Cl83 8.78 2.73 18.15; Cl84 9.72 2.57 15.09"}, "notes_on_the_results": {"doubts": ["The layer is crowded, with a Cl of the reacting atom 2.98 Å from another atom's, and the energies include that strain or its relief."]}, "run_times": ["search for the lowest product with the learned potential PET-MAD and D3(BJ), 2 runs (82 to 84 atoms): 182 to 207 s each on 16 vCPUs (AMD EPYC, Intel Xeon).", "r²SCAN+rVV10 relaxation, with the learned potential PET-MAD choosing the steps, 8 runs (80 to 84 atoms): 36 to 163 s each on 16 vCPUs (AMD EPYC, AMD EPYC 9755, Intel Xeon, Intel Xeon Platinum 8375C).", "r²SCAN+rVV10 single point, with a search for lower electronic states, 11 runs (80 to 84 atoms): 76 to 275 s each on 16 vCPUs (AMD EPYC, Intel Xeon).", "r²SCAN+rVV10 relaxation of a molecule in the DFT code, with the learned potential PET-MAD choosing the steps (2 atoms): 10 s on 8 vCPUs (AMD EPYC).", "r²SCAN+rVV10 single point of a molecule in the DFT code, with a search for lower electronic states (2 atoms): 13 s on 8 vCPUs (AMD EPYC).", "relaxations with the learned potential PET-MAD and D3(BJ) (82 atoms): 177 s on 8 vCPUs (AMD EPYC).", "search for the step's paths with the learned potential PET-MAD and D3(BJ) (84 atoms): 2,538 s on 16 vCPUs (Intel Xeon).", "starts for a second search with the learned potential PET-MAD and D3(BJ) (84 atoms): 289 s on 8 vCPUs (AMD EPYC).", "searches for saddles and their ends with a learned potential, and not DFT (84 atoms): 88 s on one shared H100.", "r²SCAN+rVV10 search for saddles and their ends in the DFT code, with the learned potential PET-MAD choosing the steps (84 atoms): 1,763 s on 16 vCPUs (Intel Xeon).", "first guesses at the step's saddles with the learned potential PET-MAD and D3(BJ) (84 atoms): 378 s on 16 vCPUs (AMD EPYC).", "relaxations with a learned potential, and not DFT (84 atoms): 48 s on one shared H100.", "checks of the proposed structures with the learned potential PET-MAD and D3(BJ) (84 atoms): 19 s on 8 vCPUs (AMD EPYC).", "rev-vdW-DF2 single point of a molecule in the DFT code, with a search for lower electronic states (2 atoms): 9 s on 8 vCPUs (AMD EPYC).", "RPBE single point of a molecule in the DFT code, with a search for lower electronic states (2 atoms): 5 s on 8 vCPUs (AMD EPYC).", "HSE06-D3(BJ) single point of a molecule in the DFT code, with a search for lower electronic states (2 atoms): 9 s on 8 vCPUs (AMD EPYC).", "ωB97M-V single point of a molecule in the DFT code, with a search for lower electronic states (2 atoms): 19 s on 8 vCPUs (AMD EPYC).", "rev-vdW-DF2 single point, with a search for lower electronic states (82 atoms): 111 s on 16 vCPUs (Intel Xeon).", "RPBE single point, with a search for lower electronic states (82 atoms): 66 s on 16 vCPUs (AMD EPYC).", "HSE06-D3(BJ) single point, with a search for lower electronic states (82 atoms): 328 s on 16 vCPUs (AMD EPYC).", "ωB97M-V single point, with a search for lower electronic states (82 atoms): 2,199 s on 16 vCPUs (AMD EPYC).", "rev-vdW-DF2 single points on 3 structures in the DFT code, with a search for lower electronic states (84 atoms): 176 s on 16 vCPUs (AMD EPYC).", "RPBE single points on 3 structures in the DFT code, with a search for lower electronic states (84 atoms): 317 s on 16 vCPUs (Intel Xeon).", "HSE06-D3(BJ) single points on 3 structures in the DFT code, with a search for lower electronic states (84 atoms): 3,111 s on 16 vCPUs (AMD EPYC 9755).", "ωB97M-V single points on 3 structures in the DFT code, with a search for lower electronic states (84 atoms): 14,508 s on 16 vCPUs (Intel Xeon).", "r²SCAN+rVV10 force constants by finite differences in the DFT code, 4 runs (82 to 84 atoms): 547 to 823 s each on 16 vCPUs (AMD EPYC).", "r²SCAN+rVV10 force constants by finite differences in the DFT code (2 atoms): 23 s on 8 vCPUs (AMD EPYC).", "single points of a molecule or a capped cluster in HSE06-D3(BJ), ωB97M-V, r²SCAN+rVV10, in a triple-zeta basis, in the DFT code, 5 runs (2 to 22 atoms): 3 to 126 s each on 8 vCPUs (AMD EPYC, AMD EPYC 9755, Intel Xeon).", "CCSD(T) of a molecule or a capped cluster in a triple-zeta basis, with MP2 in a quadruple-zeta one, in the DFT code, 4 runs (20 to 22 atoms): 89 to 593 s each on 32 vCPUs (AMD EPYC, Intel Xeon).", "CCSD(T) of a molecule or a capped cluster in a triple-zeta basis, with MP2 in a quadruple-zeta one, in the DFT code (2 atoms): 4 s on 8 vCPUs (AMD EPYC)."]}